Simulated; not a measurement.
{"formula": "VSi2", "space_group": "P6_422", "property": "sound speeds, the Debye temperature, and rough estimates of the thermal conductivity", "method": {"name": "Christoffel's equation for sound, starting from the crystal as relaxed in RPBE", "program": "dft", "run_in": "RPBE", "by_quantity": ["Debye temperature, longitudinal speed of sound, transverse speed of sound: RPBE, from the elastic constants"], "in_general": "The elastic constants, from strained cells in the ground state's own method, give the speeds and the Debye temperature. Cahill's model gives the conductivity of a glass, and Slack's formula a rough one for the crystal, with no scattering calculated and the anharmonicity guessed from Poisson's ratio. In our test on 51 measured crystals, with r²SCAN's elastic constants, Slack's was typically off by a factor of 2.6, either way. The ground state's own program gives the stresses. Our own scripts fit the elastic constants to them, and apply the published formulas."}, "values": {"longitudinal_sound_speed_of_a_polycrystal_in_km/s": 8.86, "shear_sound_speed_of_a_polycrystal_in_km/s": 5.59, "Debye_mean_of_the_sound_speeds_in_km/s": 6.15, "highest_sound_speed_in_any_direction_in_km/s": 9.6, "lowest_sound_speed_in_any_direction_in_km/s": 5.33, "acoustic_impedance_of_a_polycrystal_in_MRayl": 40.4, "Debye_temperature_from_the_elastic_constants_in_K": 779, "least_lattice_thermal_conductivity_at_300_K_by_Cahill's_model_in_W/(m_K)": 1.45, "lattice_thermal_conductivity_at_300_K_by_Slack's_formula_in_W/(m_K)": null}, "structure": {"cell": {"a": 4.593, "c": 6.399}, "sites": [["V", "3c", 0.5, 0, 0], ["Si", "6i", 0.1626, 0.3252, 0]], "relaxed_in": "RPBE", "starting_structure": "a measured one from the Crystallography Open Database"}, "notes_on_the_results": {"notes": ["Sound, from the elastic constants by the DFT code's RPBE: in a polycrystal 8.86 km/s lengthwise and 5.59 in shear, from a bulk modulus of 168 GPa, a shear modulus of 143 GPa and a density of 4.57 g/cm³. Its acoustic impedance is 40.4 MRayl.", "The three waves' speeds in km/s are 8.77, 5.71 and 5.33 along a; 9.60, 5.33 and 5.33 along c. Over all directions they range from 5.33 to 9.60.", "Debye temperature: 779 K, from a mean speed of 6.15 km/s, which is over the single crystal's directions and weights the slowest waves most.", "Cahill's model gives 1.45 W/(m K) at 300 K for the conductivity that its lattice would have as a glass, which is roughly the least that it could have.", "In RPBE it is a metal, whose electrons carry and scatter heat, so Slack's estimate is left out."]}, "run_times": {"this_calculation": ["RPBE relaxation in a fixed cell for the elastic constants, 4 runs (9 atoms, 2,475 k-points): from 5 s (2 steps) to 68 s (5 steps) on 16 vCPUs (AMD EPYC), summing to 1.9 min."]}}